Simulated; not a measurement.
{"formula": "KTl2RuCl6", "space_group": "Pmmn", "property": "relaxed structure and formation energy", "method": {"name": "r²SCAN+rVV10", "program": "our DFT code"}, "notes": ["A learned potential took the relaxation's first steps, and DFT finished it. No distortion of lower symmetry was looked for, except any that an order of spins or orbitals brings, so the crystal may be unstable against one.", "The values with spin–orbit coupling rest on a further run, with no atom moved and the spins started along c. All the others leave it out. In our tests on six compounds, our DFT code and VASP differed by 0.01 eV per atom on average in the coupling's effect on the formation energy.", "The hull is built from a list of measured and predicted phases of these elements, in the same method. Most of those were relaxed by a learned potential and then loosely by DFT, which in a few left the potential's cell as it was.", "In our tests the cohesive energies of 22 transition metals missed by 0.4 eV per atom on average, and a compound carries its elements' errors in proportion.", "Without spin–orbit coupling, which lowers free atoms of Tl, Pb, Bi and Po, the cohesive energy is too high.", "A label such as Cl1 counts that element's sites, in the structure's order.", "The formation energy is relative to bcc K, hcp Tl, hcp Ru and Cl₂ molecules.", "Our list of phases has no other structure of this formula, so none was compared.", "Its gap is called direct or indirect in the zone of the magnetic cell, which is twice as large as the crystal's primitive cell and folds its bands.", "Without a U, the gap in r²SCAN+rVV10 of a compound with moments on an open d shell can be several times too narrow.", "The magnetic orders were compared without spin–orbit coupling, which is strong on Ru, and can change which is lowest.", "r²SCAN+rVV10 can choose the wrong magnetic order, or give one to a crystal that really has none."], "caution": "Some of these results are doubtful; see the notes after them.", "values": {"formation_energy_eV_per_atom": -1.258, "energy_above_hull_meV_per_atom": 52, "cohesive_energy_eV_per_atom": 3.28, "band_gap_eV": 0.52, "gap_is_direct": true, "least_direct_gap_eV": 0.52, "density_g_per_cm3": 4.29, "volume_Å3_per_atom": 29.47, "magnetic_order": "antiferromagnetic", "kind_of_order_is_decided_in_this_method": true, "net_moment_μB_per_formula_unit": 0.0, "formation_energy_with_spin_orbit_eV_per_atom": -1.222, "band_gap_with_spin_orbit_eV": 0.5, "dimensions_of_bonding": 3, "is_polar": false, "nearest_neighbours_Å": {"Ru–Cl": 2.35, "K–Cl": 2.97, "Tl–Cl": 3.17}, "neighbours": {"K": "6 Cl (2 at 2.97, 2 at 2.99 and 2 at 3.08 Å)", "Tl": "9 Cl at 3.17 to 3.75 Å", "Ru": "6 Cl (4 at 2.35 and 2 at 2.38 Å) [RuCl₆ octahedron]", "Cl1": "1 Ru at 2.35 Å, 1 K at 2.99 Å and 3 Tl (1 at 3.17 and 2 at 3.48 Å)", "Cl2": "1 Ru at 2.35 Å, 1 K at 2.97 Å and 2 Tl at 3.30 Å", "Cl3": "1 Ru at 2.38 Å, 1 K at 3.08 Å and 4 Tl (2 at 3.21 and 2 at 3.75 Å)"}, "lowest_mixture_of_other_formulas": [{"formula": "Tl3Ru2Cl9", "space_group": "P6_3/mmc", "share_of_atoms": 0.7, "formation_energy_eV_per_atom": -1.045, "structure_is_by_analogy": true}, {"formula": "KCl", "space_group": "Fm-3m", "share_of_atoms": 0.2, "formation_energy_eV_per_atom": -2.288, "structure_is_from": "the Materials Project"}, {"formula": "TlCl", "space_group": "Pm-3m", "share_of_atoms": 0.1, "formation_energy_eV_per_atom": -1.214, "structure_is_from": "the Materials Project"}], "energy_above_that_mixture_meV_per_atom": 52}, "structure": {"origin_choice": 2, "cell": {"a": 6.938, "b": 10.356, "c": 8.203}, "sites": [["K", "2a", 0.25, 0.25, 0.1858], ["Tl", "4e", 0.25, 0.0435, 0.6832], ["Ru", "2b", 0.25, 0.75, 0.3041], ["Cl", "4e", 0.25, 0.523, 0.306], ["Cl", "4f", 0.5093, 0.25, 0.8981], ["Cl", "4f", 0.509, 0.25, 0.49]], "relaxed_in": "r²SCAN+rVV10", "before_relaxation": {"source": "a calculated one from the Alexandria database", "space_group": "Pmmn", "origin_choice": 2, "cell": {"a": 7.078, "b": 10.651, "c": 8.378}, "sites": [["K", "2a", 0.25, 0.25, 0.1864], ["Tl", "4e", 0.25, 0.0475, 0.6783], ["Ru", "2b", 0.25, 0.75, 0.303], ["Cl", "4e", 0.25, 0.5266, 0.3049], ["Cl", "4f", 0.5094, 0.25, 0.8933], ["Cl", "4f", 0.5118, 0.25, 0.4949]]}}, "notes_on_the_results": {"notes": ["Through its 9 Cl, Tl shares faces with 3 Tl and 3 Ru, an edge with 1 Tl, and corners with 6 Tl. Through its 6 Cl, Ru shares faces with 6 Tl. That count leaves out K.", "Spin–orbit coupling changes the gap by at most a third, and on average narrows the direct gaps by under a third of the least one, so the bands are taken not to be inverted by it. Its band edges weren't searched for again with spin–orbit coupling, so its gap with that may be too wide."], "on_the_method": {"known_error": "On compounds with a large volume per atom in our tests, it missed measured formation enthalpies by 0.06 eV per atom and volumes by 1.7% on average. Its competing phases and elements may have used any of our builds. Put on one zero, their energies agreed within 0.13 meV per atom in nine of ten, but about one magnetic run in fifty ended in another state."}}, "run_times": {"relaxation_and_ground_state": ["The learned potential PET-MAD, first guess at the structure, which DFT may not use (20 atoms): 13 s on 4 vCPUs (AMD EPYC).", "Our DFT code, r²SCAN+rVV10 single point, 11 runs (spin-polarised): from 11 s (20 atoms, 24 k-points) to 37 s (20 atoms, 96 k-points) on 16 vCPUs (Intel Xeon), summing to 4.0 min.", "Our DFT code, r²SCAN+rVV10 single point (20 atoms, 36 k-points, light settings): 39 s on 4 vCPUs (Intel Xeon).", "Our DFT code, r²SCAN+rVV10 relaxation, 5 runs (spin-polarised): from 28 s (20 atoms, 72 k-points, 2 steps) to 50 s (20 atoms, 36 k-points, 6 steps) on 16 vCPUs (Intel Xeon), summing to 3.3 min.", "Our DFT code, r²SCAN+rVV10 single point with band energies, 3 runs (40 atoms, spin-polarised): from 46 s (16 k-points, bands at 12 k-points) to 2.5 min (36 k-points, bands at 54 k-points) on 16 vCPUs (Intel Xeon), summing to 4.8 min.", "Our DFT code, r²SCAN+rVV10+SOC single point with band energies (40 atoms, 16 k-points, bands at 12 k-points): 3.9 min on 16 vCPUs (Intel Xeon).", "Together these used 4.3 vCPU-hours."]}}